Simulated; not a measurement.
{"formula": "Sr3GaAl3", "space_group": "C2/m", "property": "relaxed structure and formation energy", "method": {"name": "r²SCAN", "program": "dft", "known_error": "On alloys and other crystals with few anions or none in our tests, it missed measured formation enthalpies by 0.05 eV per atom and volumes by 1.5% on average. Its competing phases and elements may have used any of our builds. Put on one zero, their energies agreed within 0.13 meV per atom in nine of ten, but about one magnetic run in fifty ended in another state."}, "notes": ["A learned potential took the relaxation's first steps, and DFT finished it. No distortion of lower symmetry was looked for, except any that an order of spins or orbitals brings, so the crystal may be unstable against one.", "The hull is built from a list of measured and predicted phases of these elements, in the same method. Most of those were relaxed by a learned potential and then loosely by DFT, which in a few left the potential's cell as it was.", "The states at the Fermi level are averaged over about 0.1 eV.", "A label such as Sr1 counts that element's sites, in the structure's order.", "The formation energy is relative to fcc Sr (ferromagnetic in r²SCAN, unlike the real metal; the moments lower that metal by about 8 meV per Sr atom), α-Ga and fcc Al.", "Our list of phases has no other structure of this formula, so none was compared."], "values": {"formation_energy_eV_per_atom": -0.303, "energy_above_hull_meV_per_atom": 53, "cohesive_energy_eV_per_atom": 3.02, "band_gap_eV": 0.0, "states_at_fermi_level_per_eV_per_atom": 0.41, "unenhanced_sommerfeld_coefficient_mJ_per_K2_per_mol_of_atoms": 0.96, "density_g_per_cm3": 3.34, "volume_Å3_per_atom": 29.33, "magnetic_order": "none", "dimensions_of_bonding": 3, "is_polar": false, "nearest_neighbours_Å": {"Ga–Al": 2.64, "Al–Al": 2.77, "Sr–Ga": 3.3, "Sr–Al": 3.37}, "neighbours": {"Sr1": "3 Ga (2 at 3.36 and 1 at 3.64 Å), 7 Al at 3.40 to 3.78 Å and 3 Sr (1 at 3.70 and 2 at 4.09 Å)", "Sr2": "7 Al (2 at 3.37, 4 at 3.39 and 1 at 3.60 Å) and 4 Sr (2 at 4.08 and 2 at 4.12 Å)", "Sr3": "2 Ga at 3.30 Å, 6 Al at 3.37 to 3.63 Å and 4 Sr (2 at 4.09 and 2 at 4.12 Å)", "Ga": "4 Al (2 at 2.64, 1 at 2.65 and 1 at 2.69 Å) and 5 Sr (2 at 3.30, 2 at 3.36 and 1 at 3.64 Å)", "Al1": "3 Ga (2 at 2.64 and 1 at 2.65 Å), 2 Al at 3.14 Å and 6 Sr (3 at 3.46, 1 at 3.50 and 2 at 3.78 Å)", "Al2": "2 Al at 2.77 and 2.78 Å (114° apart) and 7 Sr (4 at 3.39, 2 at 3.40 and 1 at 3.60 Å)", "Al3": "1 Ga at 2.69 Å, 1 Al at 2.77 Å (Ga–Al–Al 114°) and 7 Sr (4 at 3.37, 2 at 3.40 and 1 at 3.63 Å)"}, "lowest_mixture_of_other_formulas": [{"formula": "Sr4Al5", "space_group": "P6_3/mmc", "share_of_atoms": 0.523, "formation_energy_eV_per_atom": -0.282, "structure_is_by_analogy": true}, {"formula": "Sr3Ga2Al3", "space_group": "P6_3/mmc", "share_of_atoms": 0.368, "formation_energy_eV_per_atom": -0.426, "structure_is_by_analogy": true}, {"formula": "Sr8Ga7", "space_group": "P2_13", "share_of_atoms": 0.109, "formation_energy_eV_per_atom": -0.481, "structure_is_from": "the Materials Project"}], "energy_above_that_mixture_meV_per_atom": 53}, "structure": {"cell": {"a": 12.368, "b": 4.396, "c": 15.952, "beta": 108.75}, "sites": [["Sr", "4i", 0.0126, 0, 0.3876], ["Sr", "4i", 0.1162, 0, 0.9228], ["Sr", "4i", 0.2424, 0, 0.234], ["Ga", "4i", 0.2851, 0, 0.6201], ["Al", "4i", 0.3119, 0, 0.462], ["Al", "4i", 0.4074, 0, 0.9226], ["Al", "4i", 0.4654, 0, 0.769]], "relaxed_in": "r²SCAN", "before_relaxation": {"source": "a calculated one from the Alexandria database", "space_group": "C2/m", "cell": {"a": 12.358, "b": 4.403, "c": 16.008, "beta": 108.68}, "sites": [["Sr", "4i", 0.0113, 0, 0.3866], ["Sr", "4i", 0.1171, 0, 0.923], ["Sr", "4i", 0.2418, 0, 0.2321], ["Ga", "4i", 0.2849, 0, 0.6209], ["Al", "4i", 0.315, 0, 0.4629], ["Al", "4i", 0.4082, 0, 0.9237], ["Al", "4i", 0.4672, 0, 0.7698]]}}, "notes_on_the_results": {"notes": ["No moments survive from a start with parallel spins."]}, "run_times": {"relaxation_and_ground_state": ["The learned potential PET-MAD, first guess at the structure, which DFT may not use (14 atoms): 10 s on 4 vCPUs (AMD EPYC).", "r²SCAN single point (14 atoms, 25 k-points, spin-polarised): 39 s on 4 vCPUs (Intel Xeon).", "r²SCAN single point, 3 runs (14 atoms): from 11 s (240 k-points) to 15 s (108 k-points, spin-polarised, light settings) on 16 vCPUs (Intel Xeon), summing to 40 s.", "r²SCAN relaxation (14 atoms, 108 k-points, 6 steps): 17 s on 16 vCPUs (Intel Xeon).", "r²SCAN single point with band energies (14 atoms, 120 k-points, bands at 178 k-points): 30 s on 16 vCPUs (Intel Xeon).", "Together these used 26 vCPU-minutes."]}}